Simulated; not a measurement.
{"material": "W(110) on RhSi(001) (FeSi structure)", "family": "metal films on silicides and a germanide", "design": {"metal": "W(110)", "substrate": "RhSi(001)"}, "interface": "W(110) on RhSi(001) (FeSi structure)", "metal_structure": "bcc", "model": "A clean film on a clean face, at 0 K. It is strained to a common cell with at least six of its atoms to a layer, and never to a smaller one or a multiple of that, even where the two lattices match, so it usually meets the face at many different sites. The work of adhesion is the work to part them, or twice the metal's surface energy if that is less. The contact angle follows from it by the Young–Dupré equation.", "method": "r²SCAN+rVV10 with PAW at 450 eV, in the DFT code. The learned potential PET-MAD searched for the face's reconstruction and the film's placing, and DFT relaxed the lowest that it found, with the ceramic's lower half held and the film's outer layers rigid. There is no dipole correction. Each material's crystal and surface energy, and an insulator's band edges, were calculated once beforehand, and aren't among this design's timed runs.", "check_against_measurements": {"summary": "No measurement of wetting was found for these crystals, so the values are unchecked. On insulating oxides and halides, the same method's changes were 0.73 J/m² off, against 0.84 for predicting none.", "properties": {}}, "work_of_adhesion_J_per_m2": 4.35, "work_to_part_J_per_m2": 4.35, "work_to_part_before_sides_relax_J_per_m2": 4.88, "work_to_part_by_PET_MAD_J_per_m2": 3.84, "given_back_as_sides_relax_J_per_m2": {"film": 0.13, "ceramic": 0.41}, "contact_angle_degrees": 84, "metal_surface_energy_J_per_m2": 3.91, "ceramic_surface_energy_mean_of_both_faces_J_per_m2": 1.84, "first_layer_above_highest_ceramic_atom_angstrom": 2.01, "first_layer_to_nearest_ceramic_atom": {"W–Rh": {"least_angstrom": 2.63, "mean_angstrom": 2.86, "film_atoms": 6, "film_atoms_near_the_least": 4, "near_means_within_angstrom": 0.35}, "W–Si": {"least_angstrom": 2.5, "mean_angstrom": 2.58, "film_atoms": 6, "film_atoms_near_the_least": 6, "near_means_within_angstrom": 0.35}}, "in_the_top_angstrom_of_a_cell_of_the_bare_face": "2 Rh and 2 Si", "area_angstrom2": 43.7, "film_principal_strains": [0.0451, -0.0146], "angle_as_laid_between_film_shortest_in_plane_bond_and_face_shortest_repeat_degrees": 33.7, "k_mesh": [5, 3, 1], "crystals": ["RhSi is indexed in P213, with a = 4.672 Å, as DFT relaxed it. It started from the Materials Project's entry mp-1483, which PET-MAD relaxed first."], "structure_relaxed_by_PET_MAD": {"cell_angstrom": [[4.672, 0.0, 0.0], [0.0, 9.345, 0.0], [0.0, 0.0, 27.521]], "elements": ["Rh", "Rh", "Si", "Si", "Si", "Si", "Rh", "Rh", "Rh", "Rh", "Si", "Si", "Si", "Si", "Rh", "Rh", "Rh", "Rh", "Si", "Si", "Si", "Si", "Rh", "Rh", "Rh", "Rh", "Si", "Si", "Si", "Si", "Rh", "Rh", "W", "W", "W", "W", "W", "W", "W", "W", "W", "W", "W", "W", "W", "W", "W", "W", "W", "W", "W", "W", "W", "W", "W", "W"], "positions_angstrom": [[0.8, 0.719, 5.5], [0.8, 5.392, 5.5], [1.581, 2.99, 5.532], [1.581, 7.663, 5.532], [3.127, 0.755, 6.176], [3.127, 5.428, 6.176], [3.933, 3.064, 6.316], [3.933, 7.736, 6.316], [1.633, 3.95, 7.76], [1.633, 8.623, 7.76], [0.742, 1.603, 7.733], [0.742, 6.275, 7.733], [3.935, 3.935, 8.598], [3.935, 8.608, 8.598], [3.05, 1.622, 8.622], [3.05, 6.295, 8.622], [0.743, 0.734, 10.072], [0.7, 5.371, 10.045], [1.632, 3.112, 10.132], [1.573, 7.708, 10.13], [3.059, 0.693, 10.888], [3.047, 5.4, 10.883], [3.98, 3.021, 10.985], [3.94, 7.76, 10.933], [1.79, 4.034, 12.572], [1.598, 8.594, 12.438], [0.733, 1.555, 12.433], [1.672, 6.365, 13.331], [4.195, 3.561, 13.354], [3.968, 8.56, 13.198], [3.007, 1.513, 13.222], [4.044, 5.88, 13.015], [5.221, 10.927, 15.241], [7.519, 12.465, 15.462], [5.268, 14.052, 15.355], [7.608, 15.563, 15.505], [5.246, 17.109, 15.291], [7.538, 9.316, 15.392], [5.215, 9.35, 17.526], [7.551, 10.891, 17.56], [5.215, 12.442, 17.542], [7.576, 14.01, 17.6], [5.25, 15.574, 17.596], [7.568, 17.137, 17.587], [5.228, 10.898, 19.786], [7.564, 12.456, 19.786], [5.228, 14.013, 19.786], [7.564, 15.571, 19.786], [5.228, 17.128, 19.786], [7.564, 9.341, 19.786], [5.228, 9.341, 22.021], [7.564, 10.898, 22.021], [5.228, 12.456, 22.021], [7.564, 14.013, 22.021], [5.228, 15.571, 22.021], [7.564, 17.128, 22.021]]}, "structure_relaxed_by_DFT": {"cell_angstrom": [[4.672, 0.0, 0.0], [0.0, 9.345, 0.0], [0.0, 0.0, 27.521]], "elements": ["Rh", "Rh", "Si", "Si", "Si", "Si", "Rh", "Rh", "Rh", "Rh", "Si", "Si", "Si", "Si", "Rh", "Rh", "Rh", "Rh", "Si", "Si", "Si", "Si", "Rh", "Rh", "Rh", "Rh", "Si", "Si", "Si", "Si", "Rh", "Rh", "W", "W", "W", "W", "W", "W", "W", "W", "W", "W", "W", "W", "W", "W", "W", "W", "W", "W", "W", "W", "W", "W", "W", "W"], "positions_angstrom": [[0.8, 0.719, 5.5], [0.8, 5.392, 5.5], [1.581, 2.99, 5.532], [1.581, 7.663, 5.532], [3.127, 0.755, 6.176], [3.127, 5.428, 6.176], [3.933, 3.064, 6.316], [3.933, 7.736, 6.316], [1.633, 3.95, 7.76], [1.633, 8.623, 7.76], [0.742, 1.603, 7.733], [0.742, 6.275, 7.733], [3.935, 3.935, 8.598], [3.935, 8.608, 8.598], [3.05, 1.622, 8.622], [3.05, 6.295, 8.622], [0.72, 0.737, 10.06], [0.7, 5.377, 10.045], [1.623, 3.118, 10.148], [1.572, 7.712, 10.115], [3.056, 0.691, 10.882], [3.048, 5.394, 10.878], [3.966, 3.017, 10.984], [3.939, 7.744, 10.911], [1.846, 4.037, 12.595], [1.629, 8.605, 12.384], [0.733, 1.52, 12.448], [1.738, 6.388, 13.276], [4.237, 3.565, 13.335], [3.98, 8.548, 13.178], [3.013, 1.514, 13.229], [4.124, 5.869, 12.993], [5.261, 10.897, 15.247], [7.555, 12.472, 15.426], [5.311, 14.046, 15.333], [7.631, 15.549, 15.445], [5.282, 17.104, 15.257], [7.566, 9.324, 15.367], [5.252, 9.342, 17.49], [7.591, 10.885, 17.528], [5.254, 12.437, 17.512], [7.608, 14.005, 17.555], [5.273, 15.567, 17.554], [7.6, 17.123, 17.546], [5.262, 10.891, 19.744], [7.598, 12.448, 19.744], [5.262, 14.006, 19.744], [7.598, 15.563, 19.744], [5.262, 17.121, 19.744], [7.598, 9.334, 19.744], [5.262, 9.333, 21.98], [7.598, 10.891, 21.98], [5.262, 12.448, 21.98], [7.598, 14.006, 21.98], [5.262, 15.563, 21.98], [7.598, 17.121, 21.98]]}, "notes_on_the_results": {"warnings": ["Relaxed from where they part, the two sides would give 4.56 J/m². The work to part is less, since a side lies lower when it's relaxed as it was first made.", "The ceramic itself would cleave for less than the work of adhesion, at 3.67 J/m²."]}, "run_times": ["search of a film's placings with PET-MAD (56 atoms): 42 s on 16 vCPUs (AMD EPYC).", "r²SCAN+rVV10 relaxation of a slab, 5 runs (24 to 56 atoms): 42 to 188 s each on 16 vCPUs (AMD EPYC, Intel Xeon)."]}